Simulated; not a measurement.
{"formula": "Sr2AgAl4Ge3", "space_group": "P-4m2", "property": "plasma frequency and Fermi velocity", "method": {"name": "r²SCAN", "program": "The DFT code and BoltzTraP2 26.3.1", "known_error": "In our tests on 28 metals, its plasma frequencies missed the measured ones by 13% in the median and were mostly too high, most of all in the magnets Fe and FeSn, at 1.7 and 2.6 times the measured."}, "notes": ["BoltzTraP2 interpolated the bands from 11193 irreducible k-points. The sums over the Fermi surface are at 300 K, without spin–orbit coupling. The plasma frequency is Drude's, unscreened. All electrons are taken to have one mean free path λ, which isn't calculated. Correlations that make electrons heavier are left out."], "values": {"plasma_frequency_eV": 4.12, "rms_fermi_velocity_1e5_m_per_s": 6.82, "resistivity_times_mean_free_path_1e-16_ohm_m2": 22.8, "lowest_plasma_frequency_eV": 1.36, "highest_plasma_frequency_eV": 4.95, "resistivity_times_mean_free_path_along_best_axis_1e-16_ohm_m2": 16.3, "resistivity_times_mean_free_path_along_worst_axis_1e-16_ohm_m2": 116}, "structure": {"cell": {"a": 4.557, "c": 10.418}, "sites": [["Sr", "2g", 0, 0.5, 0.2432], ["Ag", "1a", 0, 0, 0], ["Al", "1c", 0.5, 0.5, 0.5], ["Al", "1d", 0, 0, 0.5], ["Al", "2g", 0, 0.5, 0.8757], ["Ge", "1b", 0.5, 0.5, 0], ["Ge", "2g", 0, 0.5, 0.6266]], "relaxed_in": "r²SCAN", "starting_structure": "a calculated one from the Alexandria database"}, "ground_state": {"method": "r²SCAN", "program": "dft", "energy_above_hull_meV_per_atom": 122, "magnetic_order": "none"}, "notes_on_the_results": {"notes": ["The plasma frequency is 4.95 eV in the ab plane and 1.36 along c, with a root mean square of 4.12. On their own k-mesh, these sums have 0.30 states per eV and atom at the Fermi level.", "The resistivity times λ is 16.3 × 10⁻¹⁶ Ω m² in the ab plane and 116 along c, with a harmonic mean of 22.8."]}, "run_times": {"this_property": ["r²SCAN single point with band energies (10 atoms, 196 k-points, bands at 50 k-points): 35 s on 4 vCPUs (Intel Xeon).", "r²SCAN single point with band energies, 19 runs (10 atoms, 196 k-points): from 17 s (bands at 252 k-points) to 3.0 min (bands at 1,865 k-points) on 16 vCPUs (Intel Xeon), summing to 17 min.", "BoltzTraP2, band interpolation and Boltzmann transport, 5 runs (10 atoms): from 3 s (5 bands, 50 irreducible k-points) to 23 s (6 bands, 1,560 irreducible k-points) on 4 vCPUs (AMD EPYC), summing to 44 s.", "BoltzTraP2, band interpolation and Boltzmann transport, 2 runs (10 atoms, 6 bands): 2.0 min (4,158 irreducible k-points) and 9.9 min (11,193 irreducible k-points) on 32 vCPUs.", "Together these used 11 vCPU-hours."]}}